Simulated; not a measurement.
{"formula": "MgAl2VO6", "space_group": "P1", "property": "refractive index and optical absorption", "method": {"name": "r²SCAN+U by independent particles, moved to HSE06's gap, without excitons, local fields, phonons or spin–orbit coupling", "program": "dft", "known_error": "We have no test on magnets, and in our tests on 54 other crystals with direct gaps over 1.2 eV, it missed the refractive index measured below the gap by 3% on average."}, "notes": ["The onsets share the error of HSE06's gap. In our tests on seven magnetic oxides of Ti or V, HSE06's gap was 0.9 to 2.2 eV wider than the measured one.", "Coordinates of k are in the reciprocal axes of the conventional cell.", "The remaining notes are on the crystal's structure and ground state.", "r²SCAN+U can choose the wrong magnetic order, or give one to a crystal that really has none.", "A U can give moments to a compound with one d electron that really has none, as it does the metal SrVO₃, and VO₂, whose ions really pair."], "caution": "Some of these results are doubtful; see the notes after them.", "structure": {"cell": {"a": 4.846, "b": 4.913, "c": 5.226, "alpha": 62.06, "beta": 89.72, "gamma": 60.77}, "sites": [["Mg", "1a", 0, 0, 0], ["Al", "1a", 0.2964, 0.4177, 0.8691], ["Al", "1a", 0.7873, 0.4323, 0.3655], ["V", "1a", 0.4945, 0.0099, 0.4767], ["O", "1a", 0.0834, 0.5019, 0.1658], ["O", "1a", 0.2113, 0.9071, 0.6589], ["O", "1a", 0.4263, 0.9114, 0.1669], ["O", "1a", 0.5815, 0.2409, 0.6605], ["O", "1a", 0.6723, 0.2536, 0.1719], ["O", "1a", 0.9081, 0.5393, 0.6516]], "relaxed_in": "r²SCAN+U (U = 1 eV on V)", "starting_structure": "a calculated one from the Alexandria database"}, "values": {"refractive_index_at_long_wavelengths": 1.94, "electronic_permittivity": 3.76, "refractive_index_at_589_nm": 1.99, "refractive_index_at_589_nm_by_polarisation": {"at 33° from c": 1.93, "at 24° from b": 1.97, "at 23° from a": 2.05}, "birefringence_at_long_wavelengths": 0.11, "birefringence_at_589_nm": 0.124, "abbe_number": 24, "onset_of_direct_absorption_at_1_per_μm_eV": 3.15, "onset_above_band_gap_eV": 0.06, "onset_of_direct_absorption_at_10_per_μm_eV": 4.78, "direct_absorption_at_589_nm_per_μm": 0, "efficiency_of_an_ideal_solar_cell_0.5_μm_thick_by_direct_absorption_percent": 2.2}, "ground_state": {"method": "r²SCAN+U", "program": "dft", "energy_above_hull_meV_per_atom": 57, "magnetic_order": "ferromagnetic"}, "notes_on_the_results": {"notes": ["Every transition is moved up by 1.66 eV, which makes the least direct gap 3.15 eV, as in HSE06. The band gap in HSE06 is 3.09 eV, and without phonons nothing is absorbed between the two.", "The transition across r²SCAN+U's least direct gap, at the zone-boundary point k = (0.5, 0, 0), is forbidden or nearly so: its Kane energy 2|p|²/m is under 0.01 eV. No transition at that point up to 3.0 eV higher has a mean Kane energy of 1 eV.", "The polarisations' onsets lie close together: their spread, from where one reaches 1 per μm to where all do, is 0.02 eV.", "Up to 10 eV, the mean ε₂, smoothed by 0.1 eV, has peaks of 0.72 at 3.3 eV, 2.3 at 5.6 eV and 5.2 at 8.0 eV.", "Sunlight (AM1.5G) offers 1.4 mA/cm² above the band gap of 3.09 eV, of which a film 500 nm thick on a mirror, with no reflection at its front, absorbs 0.9 by direct transitions. With only the radiative loss of a perfect absorber with that gap, a film's efficiency would be 2.2%. That is as uncertain as the absorption near the edge.", "The shift exceeds the gap that it corrects, so the strength of the absorption near the edge is uncertain. Where that absorption is strong, the index is uncertain too, even at long wavelengths. In a magnet one shift for all transitions is crude, and those within an ion's own shell, which colour many such crystals, are missing."]}, "run_times": {"this_property": ["HSE06 single point with band energies (10 atoms, 100 k-points, bands at 10 k-points, spin-polarised): 36 s on 16 vCPUs (AMD EPYC).", "r²SCAN+U single point with independent-particle optics (10 atoms, 8×8×8 k-mesh, 62 bands, k·p interpolation between the k-points, spin-polarised): 58 s on 16 vCPUs (AMD EPYC).", "r²SCAN+U single point with independent-particle optics (10 atoms, 8×8×8 k-mesh, 1 k-point for the optics, 18 empty bands, spin-polarised): 63 s on 16 vCPUs (AMD EPYC).", "Together these used 42 vCPU-minutes."]}}